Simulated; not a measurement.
{"material": "amorphous B₆₉Ca₁₇Al₁₄ oxide", "family": "silicate glasses and oxynitrides", "design": {"base": "B", "second": "Ca", "second_percent": 17, "third": "Al", "third_percent": 14, "fourth": null, "fourth_percent": 0, "nitrogen": 0}, "nominal_atomic_percent": {"Al": 5.8, "B": 28.57, "Ca": 7.04, "O": 58.59}, "method": "One cell of this glass, which learned potentials quenched from the melt and DFT then relaxed. One cell's values scatter about the glass's. Springs kept the hot anions from pairing. So fast a quench leaves more disorder than a real glass has, and the composition may really crystallise or unmix. VASP then calculated the cells in r²SCAN+rVV10 at one k-point, without spin. A cell counts as relaxed if no force is over 0.15 eV/Å. A learned potential proposes how the ions follow a strain or a field, and directions in which it slides are pinned. That can leave one cell's modulus a fifth too high. The moduli are Voigt's averages, an upper bound. Neighbours are counted within 1.32 times the cation's usual distance to its three nearest anions, and their means are over the cations. The mean bond length averages each kind of bond's median. The formation energy is from the elements' crystals and molecules, whose runs had their own cutoff and k-meshes, with no correction. The electrons' responses are plain r²SCAN's. The spectrum is of independent electrons on a finer mesh, with the empty bands raised by HSE06's shift. Tauc's line is fitted where α is 30,000 to 200,000 per cm, and no gap is given where it ends well below the cells' lowest transitions. The index is at 633 nm, from ε∞ in a finite field, with that spectrum's dispersion.", "check_against_measurements": {"summary": "Against measurements on dense films and bulk glasses of oxides and oxynitrides, this method's mean error, and its root-mean-square error in a change, were: density 1% low and 5% (45 cases); Young's modulus 18% low and 21% (29 cases); index 1% high and 3% (34 cases); dielectric constant κ 3% low and 37% (76 cases); Tauc gap 13% low and 23% (31 cases, and 1 with no value). Over amorphous materials of all sorts, they were 1% high and 2% for 50 bond lengths, and 1% high and 13% for 53 coordination numbers. No formation energy or thermal conductivity was compared.", "properties": {"density": {"bar": "met", "least_change_taken_as_resolved": "12%"}, "Young's modulus": {"bar": "missed, with an error in a change of 21% (23% among films), against a bar of 11% and 64% for predicting no change", "least_change_taken_as_resolved": "26%"}, "refractive index": {"bar": "missed, with an error in a change of 4.1% among films, against a bar of 3.5% and 19% for predicting no change", "least_change_taken_as_resolved": "7%"}, "dielectric constant κ": {"bar": "missed, with an error in a change of 37% (45% among films), against a bar of 15% and 90% for predicting no change", "least_change_taken_as_resolved": "57%"}, "Tauc gap": {"bar": "missed, with an error in a change of 23%, against a bar of 9% and 39% for predicting no change", "least_change_taken_as_resolved": "26%"}, "mean bond length": {"bar": "missed, with an error in a change of 2.7% among films, against a bar of 2% and 22% for predicting no change", "least_change_taken_as_resolved": "4%"}, "mean coordination number": {"bar": "missed, with an error in a change of 13% (15% among films), against a bar of 10% and 69% for predicting no change", "least_change_taken_as_resolved": "17%"}}}, "atoms_in_the_cell": {"Al": 6, "B": 28, "Ca": 7, "O": 58}, "density_g_per_cm3": 2.419, "youngs_modulus_gpa": 58.181, "mean_coordination": 3.951, "mean_bond_length_angstrom": 1.738, "formation_energy_ev_per_atom": -2.805, "static_dielectric_constant": 6.138, "refractive_index": 1.573, "tauc_gap_ev": 7.119, "bulk_modulus_gpa": 42.024, "shear_modulus_gpa": 22.919, "electronic_dielectric_constant": 2.442, "hse06_gap_between_levels_at_gamma_ev": 6.325, "failures": [], "structure_from_the_learned_potential": {"cubic_cell_side_angstrom": 10.559, "positions_angstrom": {"Al": [[4.549, 1.729, 4.346], [9.314, 5.669, 2.87], [3.591, 4.667, 4.359], [5.26, 8.106, 3.266], [7.97, 8.827, 10.255], [10.275, 2.28, 6.481]], "B": [[9.953, 1.153, 4.011], [5.967, 3.91, 5.597], [8.654, 10.411, 5.394], [4.924, 3.104, 8.919], [10.193, 10.021, 7.204], [2.969, 1.318, 1.9], [7.262, 7.301, 1.833], [1.689, 6.532, 6.596], [0.967, 6.203, 1.099], [6.957, 4.396, 9.631], [9.241, 4.786, 7.484], [2.919, 10.293, 5.49], [2.632, 8.88, 3.292], [6.466, 10.393, 4.253], [5.419, 6.24, 5.195], [0.989, 0.851, 0.501], [1.812, 4.041, 6.421], [6.21, 9.037, 8.313], [10.549, 6.369, 4.694], [8.755, 2.879, 3.071], [8.542, 6.294, 9.289], [2.949, 4.96, 1.402], [3.237, 10.464, 10.489], [2.223, 8.411, 0.988], [1.723, 8.782, 7.205], [5.243, 0.606, 8.906], [7.385, 2.132, 5.11], [9.692, 0.411, 0.004]], "Ca": [[1.168, 3.364, 3.179], [5.04, 6.795, 10.136], [2.41, 1.347, 8.024], [7.798, 1.735, 8.298], [9.973, 8.831, 2.607], [7.929, 7.505, 6.016], [9.877, 3.841, 10.557]], "O": [[1.826, 5.266, 7.033], [6.311, 1.228, 4.442], [4.925, 3.485, 4.731], [3.071, 4.64, 2.736], [6.258, 8.136, 7.377], [8.828, 7.592, 9.349], [1.74, 8.974, 2.215], [1.768, 7.194, 0.604], [8.084, 8.362, 1.39], [2.453, 9.854, 6.72], [1.592, 1.538, 1.624], [3.127, 9.008, 0.192], [10.292, 6.437, 1.561], [9.306, 1.593, 2.873], [8.366, 1.273, 5.772], [10.374, 1.618, 10.365], [4.086, 6.095, 5.134], [6.327, 8.754, 9.682], [7.731, 6.169, 2.357], [0.455, 9.006, 7.633], [3.713, 0.82, 5.579], [3.755, 0.598, 1.085], [1.927, 0.447, 10.096], [6.073, 7.252, 4.588], [6.115, 10.466, 8.088], [6.723, 2.911, 6.141], [0.104, 2.049, 4.75], [4.07, 0.066, 9.282], [9.261, 3.385, 7.412], [0.073, 5.165, 4.06], [7.801, 3.409, 9.9], [7.873, 3.05, 4.085], [0.925, 6.93, 5.525], [2.285, 7.549, 7.307], [9.036, 9.638, 6.558], [10.534, 10.288, 0.851], [5.9, 7.514, 1.75], [3.746, 3.056, 8.378], [7.546, 9.754, 4.762], [9.034, 5.627, 6.506], [9.541, 7.155, 4.148], [5.483, 9.821, 3.576], [8.572, 10.508, 9.977], [7.309, 5.785, 9.742], [9.248, 3.888, 2.3], [5.655, 4.277, 9.182], [1.23, 2.994, 7.044], [1.478, 4.901, 1.066], [2.427, 9.75, 4.333], [3.426, 1.899, 3.041], [3.557, 7.944, 3.191], [10.49, 0.767, 7.398], [9.447, 5.324, 8.828], [3.857, 5.286, 0.558], [5.66, 1.893, 9.177], [6.192, 5.227, 5.802], [9.8, 10.404, 4.403], [2.311, 3.851, 5.169]]}}, "structure_relaxed_by_dft": {"cubic_cell_side_angstrom": 10.472, "positions_angstrom": {"Al": [[4.488, 1.845, 4.359], [9.213, 5.553, 2.936], [3.563, 4.775, 4.394], [5.196, 8.05, 3.189], [7.854, 8.779, 10.203], [10.215, 2.242, 6.34]], "B": [[9.913, 1.054, 3.935], [5.967, 3.966, 5.598], [8.567, 10.32, 5.335], [4.91, 3.101, 8.708], [10.051, 9.945, 7.193], [2.948, 1.326, 1.917], [7.172, 7.139, 1.796], [1.667, 6.447, 6.584], [0.994, 6.099, 1.139], [6.929, 4.378, 9.468], [9.34, 4.844, 7.291], [2.873, 10.262, 5.435], [2.589, 8.816, 3.274], [6.372, 10.345, 4.17], [5.394, 6.285, 5.26], [0.959, 0.827, 0.535], [1.836, 3.996, 6.447], [6.111, 8.916, 8.226], [10.176, 6.074, 5.037], [8.692, 2.817, 2.992], [8.466, 6.307, 9.162], [2.977, 4.89, 1.397], [3.227, 10.361, 10.423], [2.222, 8.307, 0.979], [1.681, 8.711, 7.155], [5.222, 0.602, 8.784], [7.33, 2.154, 5.038], [9.568, 0.421, 0.04]], "Ca": [[1.184, 3.388, 3.194], [4.916, 6.71, 9.99], [2.391, 1.305, 7.978], [7.789, 1.697, 8.166], [9.885, 8.608, 2.644], [7.824, 7.53, 5.922], [9.848, 3.848, 10.439]], "O": [[1.79, 5.192, 7.117], [6.223, 1.264, 4.411], [4.913, 3.584, 4.731], [3.073, 4.783, 2.765], [6.112, 7.982, 7.311], [8.752, 7.6, 9.246], [1.716, 8.883, 2.177], [1.795, 7.072, 0.604], [7.991, 8.227, 1.392], [2.386, 9.789, 6.644], [1.564, 1.51, 1.659], [3.139, 8.896, 0.187], [10.255, 6.342, 1.656], [9.197, 1.509, 2.851], [8.335, 1.293, 5.681], [10.271, 1.619, 10.31], [4.066, 6.121, 5.304], [6.224, 8.659, 9.599], [7.649, 5.999, 2.288], [0.415, 8.939, 7.601], [3.666, 0.88, 5.556], [3.732, 0.579, 1.116], [1.9, 0.415, 10.04], [6.015, 7.239, 4.528], [6.077, 10.343, 7.971], [6.71, 2.935, 6.103], [0.215, 1.912, 4.657], [4.056, 0.08, 9.212], [9.235, 3.493, 7.124], [10.316, 4.899, 4.22], [7.792, 3.396, 9.699], [7.807, 3.049, 4.002], [0.938, 6.734, 5.47], [2.255, 7.491, 7.277], [8.893, 9.567, 6.536], [10.396, 10.183, 0.876], [5.804, 7.368, 1.7], [3.749, 3.045, 8.125], [7.437, 9.696, 4.713], [9.35, 5.792, 6.32], [9.34, 6.974, 4.2], [5.429, 9.769, 3.445], [8.436, 10.457, 9.915], [7.266, 5.765, 9.644], [9.211, 3.796, 2.202], [5.64, 4.272, 8.982], [1.241, 2.906, 6.988], [1.49, 4.789, 1.068], [2.404, 9.744, 4.26], [3.42, 1.986, 3.012], [3.499, 7.854, 3.223], [10.317, 0.791, 7.392], [9.356, 5.348, 8.627], [3.874, 5.084, 0.499], [5.645, 1.898, 8.997], [6.232, 5.279, 5.836], [9.723, 10.231, 4.371], [2.325, 3.881, 5.176]]}}, "run_times": ["melt and quench on the learned potential PET-MAD-S 1.6 (with VASP's single points, to correct its pressure), 6 runs (99 atoms): 6,336 to 8,714 s each on 4 vCPUs (AMD EPYC).", "r²SCAN+rVV10 relaxation in VASP, 6 runs (99 atoms): 260 to 1,343 s each on 16 vCPUs (AMD EPYC, Intel Xeon).", "r²SCAN response to a field in VASP, 4 runs (99 atoms): 798 to 1,464 s each on 16 vCPUs (AMD EPYC, Intel Xeon).", "r²SCAN+rVV10 force constants in VASP, 4 runs (99 atoms): 503 to 1,087 s each on 16 vCPUs (AMD EPYC, Intel Xeon).", "r²SCAN+rVV10 elastic constants in VASP, 6 runs (99 atoms): 670 to 1,272 s each on 16 vCPUs (AMD EPYC, Intel Xeon).", "HSE06 levels in VASP, 4 runs (99 atoms): 97 to 165 s each on 16 vCPUs (AMD EPYC).", "r²SCAN optical spectrum in VASP, 4 runs (99 atoms): 512 to 761 s each on 16 vCPUs (AMD EPYC)."]}